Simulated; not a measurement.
{"formula": "InSeF", "space_group": "C2/m", "property": "band gap under pressure", "method": {"name": "r²SCAN+rVV10, from cells of slightly less and more volume with the shape and atoms relaxed, at 0 K", "program": "dft", "known_error": "In our tests of r²SCAN on nine mostly stiff crystals without moments, the gap's dE/d ln V was on average 1.0 eV from the measured one and its dE/dP 7 meV per GPa, though a soft crystal's error per GPa can be many times that."}, "notes": ["Its molecules, chains or layers are only weakly bound to one another, so the modulus, and any slope per GPa, is rough.", "The remaining notes are on the crystal's structure and ground state.", "The gap in r²SCAN+rVV10 is typically 20 to 30% too narrow, by our tests."], "caution": "Some of these results are doubtful; see the notes after them.", "structure": {"cell": {"a": 12.078, "b": 3.847, "c": 5.948, "beta": 113.59}, "sites": [["In", "4i", 0.227, 0, 0.2445], ["Se", "4i", 0.4064, 0, 0.6829], ["F", "4i", 0.1838, 0, 0.8629]], "relaxed_in": "r²SCAN+rVV10", "starting_structure": "a calculated one from the Alexandria database"}, "values": {"gap_slope_with_pressure_meV_per_GPa": -136, "gap_slope_with_log_volume_eV": 2.75, "least_direct_gap_slope_with_log_volume_eV": 0.78, "hydrostatic_bulk_modulus_GPa": 20.2}, "ground_state": {"method": "r²SCAN+rVV10", "program": "dft", "energy_above_hull_meV_per_atom": 38, "band_gap_eV": 1.36, "magnetic_order": "none"}, "notes_on_the_results": {"notes": ["With 2% less and more volume (steps of 0.02 in ln V), and the shape and atoms relaxed, the pressure changes by +0.45 and −0.36 GPa, which is a bulk modulus of 20.2 GPa. Each 1% of volume changes a by 0.79%, b by 0.14% and c by −0.04%, and the angles too.", "The r²SCAN+rVV10 gap changes by −54 meV when squeezed and by +56 meV when stretched, so dE/d ln V is 2.75 eV and dE/dP is −135.8 meV per GPa.", "The least direct gap changes by −14 meV when squeezed and by +17 meV when stretched, so its dE/d ln V is 0.78 eV and its dE/dP is −38.4 meV per GPa.", "A slope of under 1 eV in the volume is within the method's error, so even its sign is unsure.", "The remaining notes are on the crystal's structure and ground state.", "The crystal's relaxation began in space group P-1 with 6 atoms in the primitive cell, and ended within 0.03 Å of the higher symmetry of space group C2/m."]}, "run_times": {"this_property": ["r²SCAN+rVV10 relaxation in a fixed cell, 11 runs (6 atoms, 360 k-points): from 8 s (1 step) to 24 s (6 steps) on 16 vCPUs (AMD EPYC), summing to 3.2 min.", "r²SCAN+rVV10 single point with band energies, 3 runs (6 atoms, 80 k-points, bands at 112 k-points): 10 to 12 s each on 4 vCPUs (AMD EPYC), summing to 33 s.", "Together these used 53 vCPU-minutes."]}}